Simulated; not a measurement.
{"material": "amorphous Y₀.₈Al₀.₂O₁.₅ on GaAs", "family": "amorphous insulators on silicon, germanium and other cubic channels", "design": {"channel": "GaAs", "host": "Y", "guest": "Al", "share": 0.2, "nitrogen": 0}, "what": "one periodic stack of amorphous Y₀.₈Al₀.₂O₁.₅ and GaAs(001), with two interfaces", "formula": "Al10Ga48Y40As40O87", "method": "A stack is periodic, with two abrupt interfaces on GaAs(001), and has no native oxide, interlayer, hydrogen or fixed charge. Both of the channel's faces end in Ga. The insulator has just enough extra anions to take the electrons of the faces' cut bonds. The insulator was melted and quenched between the faces by the learned potential PET-MAD, with every mass set to 25 u, under restraints that keep the channel whole, its back bonds free of anions, the anions apart and the film unpolarised. Then r²SCAN relaxed it for up to about eight steps at one k-point, with the channel's inner planes held, and lined up the two sides by the potentials at their atoms. The insulator's edges are medians over 6 cells of the glass alone, which PET-MAD quenched and r²SCAN relaxed. They are from PBE0 with 1/ε∞ of exact exchange, in one snapshot of PET-MAD's zero-point and 300 K vibrations. The channel's edges are HSE06's at r²SCAN's lattice, with the valence edge raised as spin–orbit coupling raises r²SCAN's. The code is our DFT code, but for the channel's lattice and spin–orbit shift and the glass's ε∞, which are VASP's.", "check_against_measurements": {"summary": "This method failed its check, against internal photoemission from one group on 12 channels and photoemission from seven groups on silicon. Between channels, a change in the insulator's conduction edge over the channel's valence edge was 0.68 eV off (root mean square), where 0.5 was allowed and predicting no change gives 0.70. A change of insulator was 0.69 eV off for electrons, against 0.64, and 0.87 for holes, against 0.92. Without silica, both were about twice as far off as predicting no change. Against internal photoemission, the conduction edges of insulators other than silica lay 0.5 eV too low on silicon, on average, and 0.5 eV too high on germanium. Barriers for holes were 0.7 eV too high on average, and Al₂O₃'s and HfO₂'s on silicon 0.9 to 2.3 eV too high. Nine of the alloy channels weren't compared, SiGe among them. The channel's gap, which the barrier for electrons subtracts, is unchecked, as are the density, the permittivity and the bonds.", "properties": {}}, "caveats": ["The potential feels no long-range field, and it sets where the ions near the interface end up, and so the interface's dipole. Melting eight pairs again in r²SCAN moved their mean barriers by up to 0.7 eV, and the standard errors leave that out.", "A stack has a gap if r²SCAN gives it over 0.3 eV at its one k-point. The others are averaged in, and the mean is unsound if they are the majority.", "By our own rule, a cell is partly crystallised if its cations' strongest Bragg peak is over half a perfect crystal's. Glassy ones have 0.15 to 0.4 of it, and some lie between.", "The hybrid's gaps of these glasses can miss those of real films by about 2 eV either way. Silica's is 9.9 eV against a measured 8.9 (Afanas'ev and Stesmans, 2000)."], "this_stack": {"electron_barrier_ev": 1.819, "hole_barrier_ev": 3.044, "r2scan_gap_at_one_k_point_ev": 1.804}, "mean_of_all_stacks": {"electron_barrier_ev": 2.0, "hole_barrier_ev": 2.864, "percent_with_a_gap": 100.0}, "partly_crystallised": false, "strongest_bragg_peak_of_the_cations": 0.219, "mean_atom_of_the_channel_faces": {"bonds_to_insulator_anions": 2.0, "bonds_to_insulator_cations": 0.062, "bonds_along_the_face": 0.0, "share_with_under_four_bonds": 0.0}, "largest_force_left_ev_angstrom": 0.089, "quench_ps": 13.8, "structure_from_learned_potential": {"lattice_angstrom": [[11.336, 0.0, 0.0], [0.0, 11.336, 0.0], [0.0, 0.0, 31.51]], "sites_fractional": [["Ga", 0.9832, 0.0015, 0.4577], ["Ga", 0.2923, 0.2767, 0.4475], ["Ga", 0.0275, 0.5078, 0.4503], ["Ga", 0.2425, 0.734, 0.4542], ["Ga", 0.5314, 0.0361, 0.4586], ["Ga", 0.7297, 0.2522, 0.4479], ["Ga", 0.4932, 0.4934, 0.4437], ["Ga", 0.7962, 0.7725, 0.4537], ["As", 0.1347, 0.3706, 0.4057], ["As", 0.3896, 0.1238, 0.4057], ["As", 0.1272, 0.8827, 0.4124], ["As", 0.3719, 0.6294, 0.404], ["As", 0.6264, 0.3809, 0.3999], ["As", 0.8698, 0.1263, 0.4076], ["As", 0.6337, 0.8779, 0.4142], ["As", 0.8879, 0.6253, 0.406], ["Ga", 0.9995, 0.2474, 0.3615], ["Ga", 0.2522, 0.0005, 0.3627], ["Ga", 0.0082, 0.7558, 0.3616], ["Ga", 0.2507, 0.5017, 0.3591], ["Ga", 0.5024, 0.2506, 0.3581], ["Ga", 0.7488, 1.0, 0.3619], ["Ga", 0.5042, 0.7549, 0.3625], ["Ga", 0.7569, 0.5063, 0.3593], ["As", 0.125, 0.125, 0.3148], ["As", 0.375, 0.375, 0.3148], ["As", 0.125, 0.625, 0.3148], ["As", 0.375, 0.875, 0.3148], ["As", 0.625, 0.125, 0.3148], ["As", 0.875, 0.375, 0.3148], ["As", 0.625, 0.625, 0.3148], ["As", 0.875, 0.875, 0.3148], ["Ga", 0.0, 0.0, 0.2698], ["Ga", 0.25, 0.25, 0.2698], ["Ga", 0.0, 0.5, 0.2698], ["Ga", 0.25, 0.75, 0.2698], ["Ga", 0.5, 0.0, 0.2698], ["Ga", 0.75, 0.25, 0.2698], ["Ga", 0.5, 0.5, 0.2698], ["Ga", 0.75, 0.75, 0.2698], ["As", 0.125, 0.375, 0.2249], ["As", 0.375, 0.125, 0.2249], ["As", 0.125, 0.875, 0.2249], ["As", 0.375, 0.625, 0.2249], ["As", 0.625, 0.375, 0.2249], ["As", 0.875, 0.125, 0.2249], ["As", 0.625, 0.875, 0.2249], ["As", 0.875, 0.625, 0.2249], ["Ga", 0.0, 0.25, 0.1799], ["Ga", 0.25, 0.0, 0.1799], ["Ga", 0.0, 0.75, 0.1799], ["Ga", 0.25, 0.5, 0.1799], ["Ga", 0.5, 0.25, 0.1799], ["Ga", 0.75, 0.0, 0.1799], ["Ga", 0.5, 0.75, 0.1799], ["Ga", 0.75, 0.5, 0.1799], ["As", 0.125, 0.125, 0.1349], ["As", 0.375, 0.375, 0.1349], ["As", 0.125, 0.625, 0.1349], ["As", 0.375, 0.875, 0.1349], ["As", 0.625, 0.125, 0.1349], ["As", 0.875, 0.375, 0.1349], ["As", 0.625, 0.625, 0.1349], ["As", 0.875, 0.875, 0.1349], ["Ga", 0.9927, 0.0066, 0.0914], ["Ga", 0.2493, 0.2524, 0.0867], ["Ga", 0.0037, 0.4907, 0.0885], ["Ga", 0.252, 0.7522, 0.0919], ["Ga", 0.5008, 0.9982, 0.0889], ["Ga", 0.747, 0.2575, 0.0879], ["Ga", 0.5025, 0.4974, 0.0878], ["Ga", 0.7531, 0.7505, 0.0895], ["As", 0.1238, 0.3712, 0.0363], ["As", 0.3764, 0.1229, 0.0407], ["As", 0.1286, 0.8879, 0.0502], ["As", 0.3769, 0.6317, 0.0474], ["As", 0.6247, 0.3767, 0.0367], ["As", 0.8778, 0.1363, 0.0451], ["As", 0.6367, 0.8847, 0.044], ["As", 0.8769, 0.6172, 0.0459], ["Ga", 0.0036, 0.2282, 0.9892], ["Ga", 0.2286, 0.0175, 0.9982], ["Ga", 0.0284, 0.7354, 0.0127], ["Ga", 0.24, 0.5261, 0.0002], ["Ga", 0.512, 0.2263, 0.9924], ["Ga", 0.7395, 0.034, 0.9985], ["Ga", 0.5198, 0.7461, 0.0049], ["Ga", 0.7386, 0.5288, 0.9935], ["O", 0.2779, 0.9839, 0.7419], ["O", 0.9861, 0.0582, 0.8806], ["O", 0.4087, 0.3755, 0.4714], ["Y", 0.5299, 0.9002, 0.8951], ["Y", 0.362, 0.8946, 0.5477], ["O", 0.3282, 0.5231, 0.9496], ["O", 0.2687, 0.3595, 0.8816], ["O", 0.6972, 0.4418, 0.636], ["O", 0.7905, 0.5306, 0.9361], ["O", 0.9122, 0.2608, 0.9431], ["Y", 0.0823, 0.7423, 0.8307], ["Y", 0.2263, 0.3587, 0.5951], ["O", 0.8543, 0.391, 0.5783], ["O", 0.791, 0.3506, 0.4887], ["Y", 0.74, 0.4309, 0.7067], ["Y", 0.9335, 0.2722, 0.529], ["Y", 0.0831, 0.91, 0.7408], ["O", 0.3104, 0.0605, 0.6567], ["Y", 0.1447, 0.0096, 0.616], ["O", 0.4872, 0.0209, 0.5164], ["O", 0.9498, 0.7928, 0.9667], ["O", 0.1337, 0.6222, 0.4731], ["O", 0.6411, 0.6057, 0.8401], ["O", 0.0034, 0.8696, 0.6166], ["Y", 0.6146, 0.7522, 0.6107], ["Y", 0.3335, 0.3349, 0.8059], ["Y", 0.7714, 0.2393, 0.6178], ["O", 0.1222, 0.1234, 0.967], ["O", 0.1789, 0.7794, 0.6933], ["O", 0.5297, 0.8028, 0.6757], ["Y", 0.5428, 0.1975, 0.886], ["Y", 0.3428, 0.8763, 0.6767], ["Y", 0.665, 0.0296, 0.5574], ["O", 0.2518, 0.5126, 0.5509], ["Y", 0.9227, 0.1427, 0.7106], ["Y", 0.8744, 0.3903, 0.8919], ["O", 0.1961, 0.5238, 0.6459], ["Y", 0.2464, 0.1528, 0.9014], ["O", 0.022, 0.4536, 0.5071], ["O", 0.6088, 0.0005, 0.7509], ["O", 0.4421, 0.4835, 0.801], ["Al", 0.865, 0.9114, 0.6361], ["O", 0.719, 0.2796, 0.8771], ["O", 0.6259, 0.1609, 0.4803], ["Y", 0.1203, 0.6951, 0.626], ["O", 0.6806, 0.7772, 0.8911], ["O", 0.3893, 0.6133, 0.7119], ["Y", 0.2126, 0.6508, 0.7441], ["O", 0.6712, 0.3327, 0.7589], ["O", 0.4192, 0.7028, 0.8844], ["O", 0.9411, 0.0273, 0.7634], ["O", 0.5235, 0.7591, 0.7599], ["O", 0.828, 0.1385, 0.5635], ["O", 0.0547, 0.6687, 0.5598], ["O", 0.1343, 0.5301, 0.8254], ["Y", 0.6511, 0.9755, 0.6816], ["O", 0.5578, 0.9805, 0.6185], ["O", 0.0368, 0.119, 0.4938], ["O", 0.3684, 0.272, 0.7381], ["Al", 0.5516, 0.453, 0.6124], ["Y", 0.4668, 0.1655, 0.6308], ["O", 0.6116, 0.626, 0.9819], ["Y", 0.04, 0.4323, 0.6821], ["O", 0.3924, 0.0518, 0.8852], ["Y", 0.4724, 0.2537, 0.5262], ["O", 0.4977, 0.8879, 0.8252], ["O", 0.848, 0.0014, 0.957], ["O", 0.1894, 0.2985, 0.6637], ["Y", 0.8926, 0.769, 0.5484], ["O", 0.2023, 0.007, 0.5509], ["Al", 0.1644, 0.1377, 0.5258], ["O", 0.5175, 0.431, 0.8933], ["O", 0.7663, 0.6279, 0.5821], ["O", 0.8085, 0.8347, 0.6817], ["O", 0.836, 0.4438, 0.8251], ["O", 0.7935, 0.6759, 0.5003], ["O", 0.5599, 0.571, 0.4886], ["O", 0.28, 0.2035, 0.4989], ["Y", 0.4464, 0.6687, 0.8169], ["O", 0.1027, 0.2295, 0.5673], ["O", 0.2629, 0.8443, 0.6137], ["Y", 0.719, 0.507, 0.5213], ["Y", 0.6396, 0.4137, 0.8238], ["Y", 0.2214, 0.161, 0.7107], ["Al", 0.1294, 0.431, 0.8692], ["Y", 0.2818, 0.7366, 0.9338], ["O", 0.6025, 0.1967, 0.5822], ["O", 0.7401, 0.7988, 0.7939], ["O", 0.5517, 0.4274, 0.5564], ["O", 0.1117, 0.7716, 0.8984], ["O", 0.2287, 0.9313, 0.9484], ["O", 0.6059, 0.1678, 0.683], ["Y", 0.4323, 0.6046, 0.5406], ["Y", 0.0312, 0.9409, 0.934], ["O", 0.1666, 0.4694, 0.7356], ["O", 0.0396, 0.3139, 0.8483], ["O", 0.7731, 0.8787, 0.5906], ["O", 0.2711, 0.7493, 0.8001], ["O", 0.6679, 0.6101, 0.7124], ["Y", 0.3123, 0.9633, 0.8108], ["Y", 0.5847, 0.6142, 0.9117], ["O", 0.6295, 0.1325, 0.9686], ["O", 0.2329, 0.1474, 0.8291], ["O", 0.8784, 0.3101, 0.6756], ["O", 0.8914, 0.8855, 0.4854], ["Al", 0.3829, 0.4066, 0.9189], ["Al", 0.8304, 0.5137, 0.6118], ["Y", 0.5504, 0.1913, 0.7506], ["O", 0.8995, 0.7006, 0.8565], ["O", 0.822, 0.0562, 0.6539], ["Al", 0.6029, 0.8743, 0.7836], ["O", 0.121, 0.932, 0.8115], ["O", 0.9, 0.5137, 0.732], ["O", 0.456, 0.3682, 0.6446], ["Al", 0.7488, 0.7232, 0.8442], ["O", 0.5139, 0.7794, 0.5568], ["O", 0.9478, 0.5663, 0.6427], ["Y", 0.9532, 0.6541, 0.9215], ["Y", 0.8334, 0.7067, 0.7357], ["Y", 0.3313, 0.4368, 0.6906], ["O", 0.41, 0.2624, 0.9426], ["Y", 0.9956, 0.4266, 0.7873], ["Al", 0.5299, 0.6821, 0.7126], ["O", 0.0435, 0.4899, 0.9092], ["O", 0.0729, 0.0481, 0.6857], ["O", 0.3165, 0.7526, 0.5057], ["O", 0.4585, 0.8077, 0.9563], ["O", 0.0207, 0.7316, 0.7611], ["Al", 0.1229, 0.5655, 0.5261], ["Y", 0.8112, 0.1162, 0.9058], ["O", 0.4984, 0.2432, 0.8194], ["O", 0.0469, 0.2498, 0.7527], ["Y", 0.04, 0.1187, 0.8167], ["O", 0.4997, 0.5973, 0.6107], ["O", 0.1442, 0.6512, 0.9817], ["O", 0.3576, 0.2333, 0.5798], ["O", 0.6483, 0.0431, 0.8832]]}, "structure_after_r2scan": {"lattice_angstrom": [[11.336, 0.0, 0.0], [0.0, 11.336, 0.0], [0.0, 0.0, 31.51]], "sites_fractional": [["Ga", 0.9769, 0.9982, 0.4577], ["Ga", 0.286, 0.2719, 0.4469], ["Ga", 0.0206, 0.5056, 0.4492], ["Ga", 0.2355, 0.7299, 0.4541], ["Ga", 0.5256, 0.0326, 0.4578], ["Ga", 0.7224, 0.2497, 0.4473], ["Ga", 0.4864, 0.4889, 0.4432], ["Ga", 0.7923, 0.7693, 0.453], ["As", 0.1307, 0.3689, 0.4053], ["As", 0.3855, 0.121, 0.405], ["As", 0.1238, 0.8815, 0.4125], ["As", 0.3671, 0.6277, 0.4039], ["As", 0.6227, 0.38, 0.3992], ["As", 0.866, 0.1252, 0.4078], ["As", 0.6304, 0.876, 0.414], ["As", 0.8843, 0.6245, 0.405], ["Ga", 0.9972, 0.2455, 0.3615], ["Ga", 0.2495, 0.9981, 0.3624], ["Ga", 0.0073, 0.755, 0.3615], ["Ga", 0.2482, 0.4994, 0.3591], ["Ga", 0.4998, 0.2481, 0.3581], ["Ga", 0.7466, 0.9979, 0.362], ["Ga", 0.5022, 0.7531, 0.3628], ["Ga", 0.7548, 0.5048, 0.359], ["As", 0.125, 0.125, 0.3148], ["As", 0.375, 0.375, 0.3148], ["As", 0.125, 0.625, 0.3148], ["As", 0.375, 0.875, 0.3148], ["As", 0.625, 0.125, 0.3148], ["As", 0.875, 0.375, 0.3148], ["As", 0.625, 0.625, 0.3148], ["As", 0.875, 0.875, 0.3148], ["Ga", 0.0, 0.0, 0.2698], ["Ga", 0.25, 0.25, 0.2698], ["Ga", 0.0, 0.5, 0.2698], ["Ga", 0.25, 0.75, 0.2698], ["Ga", 0.5, 0.0, 0.2698], ["Ga", 0.75, 0.25, 0.2698], ["Ga", 0.5, 0.5, 0.2698], ["Ga", 0.75, 0.75, 0.2698], ["As", 0.125, 0.375, 0.2249], ["As", 0.375, 0.125, 0.2249], ["As", 0.125, 0.875, 0.2249], ["As", 0.375, 0.625, 0.2249], ["As", 0.625, 0.375, 0.2249], ["As", 0.875, 0.125, 0.2249], ["As", 0.625, 0.875, 0.2249], ["As", 0.875, 0.625, 0.2249], ["Ga", 0.0, 0.25, 0.1799], ["Ga", 0.25, 0.0, 0.1799], ["Ga", 0.0, 0.75, 0.1799], ["Ga", 0.25, 0.5, 0.1799], ["Ga", 0.5, 0.25, 0.1799], ["Ga", 0.75, 0.0, 0.1799], ["Ga", 0.5, 0.75, 0.1799], ["Ga", 0.75, 0.5, 0.1799], ["As", 0.125, 0.125, 0.1349], ["As", 0.375, 0.375, 0.1349], ["As", 0.125, 0.625, 0.1349], ["As", 0.375, 0.875, 0.1349], ["As", 0.625, 0.125, 0.1349], ["As", 0.875, 0.375, 0.1349], ["As", 0.625, 0.625, 0.1349], ["As", 0.875, 0.875, 0.1349], ["Ga", 0.9921, 0.007, 0.0911], ["Ga", 0.2475, 0.2521, 0.0867], ["Ga", 0.003, 0.4902, 0.0885], ["Ga", 0.2517, 0.7516, 0.0918], ["Ga", 0.5, 0.9977, 0.0889], ["Ga", 0.7452, 0.2578, 0.088], ["Ga", 0.5019, 0.4966, 0.088], ["Ga", 0.7515, 0.7509, 0.0894], ["As", 0.1196, 0.3683, 0.0362], ["As", 0.3705, 0.1181, 0.0411], ["As", 0.1249, 0.8837, 0.0495], ["As", 0.3734, 0.6282, 0.0472], ["As", 0.6196, 0.373, 0.0365], ["As", 0.8729, 0.1343, 0.045], ["As", 0.6328, 0.8825, 0.0433], ["As", 0.8714, 0.6134, 0.0462], ["Ga", 0.9965, 0.2244, 0.9888], ["Ga", 0.2223, 0.0134, 0.9979], ["Ga", 0.0219, 0.7308, 0.0128], ["Ga", 0.2353, 0.5229, 0.0004], ["Ga", 0.504, 0.2209, 0.9929], ["Ga", 0.733, 0.0332, 0.9984], ["Ga", 0.5142, 0.7423, 0.0047], ["Ga", 0.732, 0.5249, 0.9936], ["O", 0.2635, 0.9722, 0.7421], ["O", 0.9793, 0.0487, 0.8809], ["O", 0.4025, 0.3699, 0.4703], ["Y", 0.5229, 0.8918, 0.8953], ["Y", 0.3541, 0.8905, 0.5478], ["O", 0.3213, 0.5156, 0.9493], ["O", 0.2579, 0.3492, 0.8817], ["O", 0.6844, 0.4318, 0.6353], ["O", 0.7829, 0.5225, 0.9363], ["O", 0.9062, 0.2553, 0.9422], ["Y", 0.0692, 0.7309, 0.8314], ["Y", 0.2196, 0.3535, 0.5952], ["O", 0.8447, 0.383, 0.5784], ["O", 0.7814, 0.3476, 0.4885], ["Y", 0.7262, 0.4184, 0.7064], ["Y", 0.9245, 0.2674, 0.5283], ["Y", 0.0687, 0.8987, 0.7412], ["O", 0.2979, 0.0487, 0.6573], ["Y", 0.1346, 0.9958, 0.6171], ["O", 0.4818, 0.0134, 0.5156], ["O", 0.9411, 0.7868, 0.967], ["O", 0.1257, 0.6191, 0.4726], ["O", 0.6277, 0.5927, 0.8404], ["O", 0.9899, 0.859, 0.6165], ["Y", 0.6023, 0.7431, 0.6111], ["Y", 0.3239, 0.3197, 0.8076], ["Y", 0.7613, 0.2312, 0.6167], ["O", 0.1141, 0.118, 0.968], ["O", 0.1646, 0.7687, 0.6935], ["O", 0.5162, 0.7924, 0.6758], ["Y", 0.5364, 0.1881, 0.8883], ["Y", 0.329, 0.8639, 0.6778], ["Y", 0.6537, 0.0208, 0.5581], ["O", 0.2417, 0.5078, 0.5503], ["Y", 0.9091, 0.1312, 0.7109], ["Y", 0.8649, 0.3849, 0.8915], ["O", 0.1821, 0.513, 0.6456], ["Y", 0.2411, 0.1362, 0.9037], ["O", 0.0127, 0.4489, 0.5053], ["O", 0.5949, 0.9868, 0.7507], ["O", 0.4277, 0.4713, 0.8005], ["Al", 0.8519, 0.901, 0.6364], ["O", 0.7111, 0.2715, 0.8766], ["O", 0.6172, 0.158, 0.4786], ["Y", 0.1071, 0.6843, 0.6261], ["O", 0.6689, 0.764, 0.8911], ["O", 0.3743, 0.604, 0.7117], ["Y", 0.1976, 0.6395, 0.7449], ["O", 0.6574, 0.3203, 0.7585], ["O", 0.4057, 0.693, 0.8845], ["O", 0.9295, 0.0183, 0.7641], ["O", 0.5093, 0.7471, 0.7601], ["O", 0.8169, 0.1313, 0.5624], ["O", 0.0424, 0.6601, 0.5598], ["O", 0.124, 0.5206, 0.8242], ["Y", 0.6364, 0.9655, 0.6815], ["O", 0.5432, 0.9716, 0.6181], ["O", 0.0299, 0.1139, 0.4942], ["O", 0.3552, 0.26, 0.739], ["Al", 0.5387, 0.4445, 0.6118], ["Y", 0.453, 0.1562, 0.6307], ["O", 0.6057, 0.6219, 0.9816], ["Y", 0.0266, 0.421, 0.6814], ["O", 0.3907, 0.0441, 0.8864], ["Y", 0.4645, 0.2474, 0.5255], ["O", 0.4861, 0.8751, 0.8256], ["O", 0.8413, 0.9982, 0.9572], ["O", 0.1794, 0.2884, 0.6636], ["Y", 0.882, 0.7622, 0.5485], ["O", 0.1951, 0.005, 0.5525], ["Al", 0.1576, 0.1352, 0.5266], ["O", 0.5058, 0.4198, 0.8933], ["O", 0.754, 0.6195, 0.5813], ["O", 0.7949, 0.8238, 0.6819], ["O", 0.8249, 0.4331, 0.824], ["O", 0.7847, 0.6718, 0.4994], ["O", 0.5504, 0.5668, 0.4884], ["O", 0.273, 0.196, 0.4977], ["Y", 0.434, 0.6557, 0.8174], ["O", 0.094, 0.2322, 0.5655], ["O", 0.2501, 0.8339, 0.6141], ["Y", 0.7087, 0.5032, 0.5205], ["Y", 0.6287, 0.4007, 0.8241], ["Y", 0.2072, 0.1509, 0.7113], ["Al", 0.1199, 0.4218, 0.8684], ["Y", 0.2724, 0.7324, 0.9341], ["O", 0.5914, 0.1883, 0.5828], ["O", 0.7265, 0.7845, 0.794], ["O", 0.5405, 0.4198, 0.5558], ["O", 0.1007, 0.7664, 0.8986], ["O", 0.2243, 0.9346, 0.9456], ["O", 0.5878, 0.1553, 0.684], ["Y", 0.4218, 0.5994, 0.54], ["Y", 0.0225, 0.9352, 0.9354], ["O", 0.1513, 0.4592, 0.7346], ["O", 0.0306, 0.3051, 0.8469], ["O", 0.7604, 0.8695, 0.5908], ["O", 0.2589, 0.7393, 0.8], ["O", 0.6532, 0.5981, 0.7118], ["Y", 0.2998, 0.9478, 0.8105], ["Y", 0.5695, 0.604, 0.9124], ["O", 0.6218, 0.1301, 0.968], ["O", 0.2243, 0.1315, 0.8301], ["O", 0.8652, 0.2983, 0.6757], ["O", 0.886, 0.8804, 0.4847], ["Al", 0.3712, 0.396, 0.9191], ["Al", 0.8169, 0.5054, 0.6115], ["Y", 0.5374, 0.1784, 0.7517], ["O", 0.8873, 0.6873, 0.8565], ["O", 0.8077, 0.0458, 0.6537], ["Al", 0.5899, 0.8615, 0.7839], ["O", 0.1082, 0.9194, 0.8111], ["O", 0.8858, 0.5011, 0.7316], ["O", 0.4407, 0.3608, 0.6435], ["Al", 0.7364, 0.709, 0.8445], ["O", 0.504, 0.773, 0.5568], ["O", 0.9331, 0.557, 0.643], ["Y", 0.9427, 0.6468, 0.9222], ["Y", 0.8195, 0.693, 0.7357], ["Y", 0.3175, 0.4257, 0.6915], ["O", 0.3993, 0.253, 0.9433], ["Y", 0.9852, 0.415, 0.7868], ["Al", 0.5158, 0.6712, 0.7127], ["O", 0.0345, 0.4844, 0.9076], ["O", 0.0589, 0.0371, 0.6858], ["O", 0.3082, 0.7493, 0.5057], ["O", 0.4505, 0.8007, 0.9558], ["O", 0.0072, 0.7198, 0.7612], ["Al", 0.1126, 0.5597, 0.5255], ["Y", 0.8055, 0.1099, 0.9053], ["O", 0.4896, 0.2323, 0.8206], ["O", 0.0375, 0.2373, 0.7514], ["Y", 0.0319, 0.1073, 0.8174], ["O", 0.4881, 0.5892, 0.6099], ["O", 0.1383, 0.647, 0.9816], ["O", 0.3472, 0.2242, 0.5786], ["O", 0.6427, 0.0341, 0.8835]]}, "definitions": "The barrier for holes is the channel's valence edge less the insulator's, and that for electrons is the insulator's conduction edge less the channel's. By our own rule, the glass's valence edge passes over one filled level for every 20 anions, which in oxides usually puts it 0.2 to 0.7 eV under the highest, and with nitrogen can put it further. Its conduction edge passes over up to as many empty levels that are spread over fewer than ten atoms.", "run_times": ["r²SCAN and HSE06 on the channel's crystal in our DFT code (8 atoms): 46 s on 16 vCPUs (Intel Xeon).", "melt, quench and vibrations of the glass with PET-MAD, 6 runs (100 atoms): 1,628 to 1,835 s each on 4 vCPUs (AMD EPYC, Intel Xeon).", "r²SCAN relaxation of the glass in our DFT code, 6 runs (100 atoms): 88 to 340 s each on 16 vCPUs (AMD EPYC, Intel Xeon).", "levels of the glass in our DFT code, once with HSE06 and twice with dielectric-dependent PBE0, 6 runs (100 atoms): 212 to 380 s each on 16 vCPUs (AMD EPYC, Intel Xeon).", "melt and quench of the insulator on the channel with PET-MAD, 10 runs (225 atoms): 539 to 1,290 s each on 16 vCPUs (AMD EPYC, Intel Xeon).", "r²SCAN relaxation of the stack in our DFT code, 10 runs (225 atoms): 206 to 502 s each on 16 vCPUs (AMD EPYC, Intel Xeon)."]}